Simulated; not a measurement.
{"formula": "CuInTiS3", "space_group": "P2_1/m", "property": "Bader charges", "method": {"name": "r²SCAN, with Bader's analysis of the density", "program": "our DFT code", "known_error": "In our tests on over 100 crystals, our DFT code's and VASP's mean charges of an element differed by 0.01 e in the median, and by about 0.3 e at most, in perchlorates, where our DFT code's match a calculation with all the electrons."}, "notes": ["Sites are numbered by element in the order of the structure's list, and are given only where an element's atoms differ by 0.05 e or more.", "A Bader charge is not an oxidation state: in a salt it's usually smaller, and in an alloy it also counts how the atoms share the space.", "Our own script averages the atoms' charges, and gives any maximum of the density on a bond between two like atoms of a non-metal or metalloid to those atoms.", "The remaining notes are on the crystal's structure and ground state.", "r²SCAN puts Cu's and Ag's filled d levels too high, so such a compound's gap is typically 0.6 to 1.1 eV too narrow, and can close."], "values": {"mean_charges_e": {"Cu": 0.47, "In": 0.78, "Ti": 1.82, "S": -1.02}, "charges_of_unlike_sites_e": {"S1": -1.04, "S2": -1.09, "S3": -0.93}, "mean_basin_volumes_Å3": {"Cu": 11.8, "In": 26.5, "Ti": 9.1, "S": 24.6}}, "structure": {"cell": {"a": 8.117, "b": 3.584, "c": 8.961, "beta": 111.57}, "sites": [["Cu", "2e", 0.0785, 0.25, 0.1064], ["In", "2e", 0.2408, 0.25, 0.7472], ["Ti", "2e", 0.6917, 0.25, 0.6632], ["S", "2e", 0.1154, 0.25, 0.3687], ["S", "2e", 0.5312, 0.25, 0.3618], ["S", "2e", 0.7705, 0.25, 0.9441]], "relaxed_in": "r²SCAN", "starting_structure": "a calculated one from the Alexandria database"}, "ground_state": {"method": "r²SCAN", "program": "our DFT code", "energy_above_hull_meV_per_atom": 89, "magnetic_order": "none"}, "run_times": {"this_property": ["Our DFT code, r²SCAN single point with Bader charges (12 atoms, 168 k-points): 33 s on 4 vCPUs (AMD EPYC)."]}}